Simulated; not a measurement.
{"formula": "NaTlS2", "space_group": "R-3m", "property": "lattice thermal conductivity", "of": {"temperature_K": 600}, "method": {"name": "the phonons' Boltzmann equation with three-phonon, four-phonon and isotope scattering, and wave-like tunnelling between branches, on forces from r²SCAN", "program": "The DFT code, phono3py 4.13 and FourPhonon 1.3, with our own scripts for the force constants", "known_error": "In our tests near 300 K, some in PBEsol, crystals that were too anharmonic for this method or had imaginary modes came out at 0.3 to 4 times the measured value."}, "notes": ["The crystal is taken as perfectly ordered, and any mixing of its elements on one kind of site, as in a solid solution, would usually lower the conductivity, and greatly if their masses differ widely.", "Wavevectors q are in the reciprocal axes of the conventional cell.", "The vibrations are calculated without spin–orbit coupling, which can shift them with such heavy atoms."], "caution": "Some of these results are doubtful; see the notes after them.", "structure": {"cell": {"a": 3.922, "c": 20.023}, "sites": [["Na", "3a", 0, 0, 0], ["Tl", "3b", 0, 0, 0.5], ["S", "6c", 0, 0, 0.2426]], "relaxed_in": "r²SCAN", "starting_structure": "a calculated one from the Open Quantum Materials Database"}, "values": {"conductivity_W_per_m_K": null}, "ground_state": {"method": "r²SCAN", "program": "dft", "energy_above_hull_meV_per_atom": 6, "magnetic_order": "none"}, "notes_on_the_results": {"notes": ["The conductivity isn't settled, since in displacements as large as thermal motion's at 600 K the cubic forces are 36.5% of the harmonic ones, and we trust force constants of the lattice at rest only up to 30%. The fitted force constants give no imaginary phonon.", "Its phonons' widths are on average 16.9% of their frequencies, counting none as over 100%, where we trust this perturbation theory only up to 8%. The solution itself came to 0.79 W/(m K), as a mean over directions. That and the figures below may be far off, and count as no values. In our tests, crystals that were too anharmonic mostly came out at 0.4 to 0.9 times their measured conductivities, but CuI at 4 times. The force constants were fitted to the forces in 108 randomly displaced supercells, with Born charges found by perturbation theory with r²SCAN.", "By direction, the solution came to 0.90 W/(m K) in the plane of a and b, and 0.57 along c.", "The heat capacity is 1.84 MJ/(m³ K). In displacements as large as classical thermal motion's, the cubic forces are 37% of the harmonic ones. The strongest bonds set that figure, which says little of a loosely held atom. Over all the modes, most of which carry little heat, the phonons' widths are on average 16.9% of their frequencies. Four-phonon collisions make 17% of the scattering of those that carry the heat.", "Half of the heat is carried by phonons below 53 cm⁻¹, and nine tenths below 163, in a spectrum that reaches 276. Half is carried by free paths of over 2.0 nm, in modes that hold 3.2% of the heat capacity. Half is carried by phonons that are faster than 1.9 km/s, and half by those that live longer than 1.2 ps. These medians follow whichever modes still carry the heat, so more scattering can raise them.", "By frequency, in steps of 20 cm⁻¹ from zero, the shares of the heat are 19, 20, 17, 10, 6, 6, 7, 6, 4 and 3%, with 4% above 200. By branch, counted from the lowest at each wavevector, the first 6 carry 10, 28, 30, 9, 6 and 4%, and the other 6 together 13%.", "These are the 8 modes with the largest shares of the heat on this mesh of 3,969 wavevectors, each with its number of equivalent wavevectors, its frequency, speed and lifetime, and their joint share: branch 3 at q = (1/21, 0, 0), ×6, 19 cm⁻¹, 4.0 km/s, 11 ps, 3.9%; branch 3 at q = (0, 0, 1/3), ×2, 19 cm⁻¹, 3.4 km/s, 30 ps, 3.5%; branch 2 at q = (0, 1/21, 1/3), ×6, 16 cm⁻¹, 2.1 km/s, 28 ps, 2.7%; branch 3 at q = (0, 1/21, 1/3), ×6, 26 cm⁻¹, 3.5 km/s, 7.6 ps, 2.0%; branch 2 at q = (1/21, 0, 1/3), ×6, 15 cm⁻¹, 2.1 km/s, 16 ps, 1.6%; branch 2 at q = (1/21, 1/21, 1/3), ×12, 20 cm⁻¹, 1.9 km/s, 8.2 ps, 1.0%; branch 1 at q = (1/21, 0, 1/3), ×6, 15 cm⁻¹, 1.9 km/s, 12 ps, 1.0%; branch 1 at q = (1/21, 0, 0), ×6, 8 cm⁻¹, 1.8 km/s, 14 ps, 0.9%. The modes nearest Γ also stand for the longer waves that the mesh misses, so their shares, and those of the lowest frequencies, depend on the mesh. The four-phonon rates are sampled at random, so the lifetime and share of a mode that is scattered mostly that way can be far off.", "It would be 16% higher without four-phonon scattering, the same with one isotope of each element, and 1% lower by relaxation times, which treat every collision as resisting the flow. Tunnelling between modes gives 34% of it, or 0.27 W/(m K), which is left out of the shares of the heat above. Our own correction for the longest sound waves, which phono3py's mesh samples poorly, gives 5% of the conductivity. In grains of 100 nm, whose walls scatter every phonon, it is 0.74 W/(m K), or 94% as much. That includes 0.27 W/(m K) of tunnelling, which was calculated again with the walls' scattering added to the modes' widths. Of the heat in those grains, tunnelling aside, half is carried below 59 cm⁻¹ and nine tenths below 166, and the lowest three branches carry 65%. With tunnelling, the conductivity within such a grain is 0.86 W/(m K) along a, 0.86 along b and 0.50 along c. Tunnelling isn't calculated again for the mean values without four-phonon scattering and with one isotope of each element, but is held at 0.27 W/(m K).", "By the fitted force constants, the lowest optical mode at Γ is 105 cm⁻¹, moving the atoms mostly perpendicular to c, with 61% of its kinetic energy on S, 26% on Na and 13% on Tl; and the lowest mode of the waves that double the cell, at q = (0, 0, 3/2), is 36 cm⁻¹, moving the atoms mostly perpendicular to c, with 86% of its kinetic energy on Tl and 14% on S. Under 40 cm⁻¹ the fit can be off by tens of cm⁻¹, and can hide a weak instability. A mode can be low because its atoms are heavy, so these shares needn't show which atom is held most loosely.", "At 600 K its phonons are strongly damped. Heat then also shifts their frequencies, which is left out, and can change the value by a third or more.", "A separate calculation of its harmonic spectrum, by frozen waves, found no imaginary mode at its own wavevectors.", "The remaining notes are on the crystal's structure and ground state.", "The crystal lies 6 meV per atom above another structure of this formula, one from Alexandria in space group Pna2_1.", "Without spin–orbit coupling, a narrow gap in r²SCAN of a compound of Sb, Te, Hg or Tl can be too wide as well as too narrow."]}, "run_times": {"this_property": ["Drawing of randomly displaced supercells: 1 s on 4 vCPUs (AMD EPYC).", "r²SCAN single point, 104 runs: from 6 s (20 atoms, 12 k-points) to 30 s (32 atoms, 12 k-points) on 4 vCPUs (Intel Xeon), summing to 27 min.", "r²SCAN single point, 8 runs: from 8 s to 17 s (both of those: 32 atoms, 24 k-points) on 16 vCPUs (Intel Xeon), summing to 1.7 min.", "r²SCAN DFPT permittivity and Born charges with their ground state (4 atoms, 256 k-points, further k-points of its own for the field's response): 33 s on 4 vCPUs (Intel Xeon).", "phono3py and FourPhonon, phonon Boltzmann transport with three-phonon scattering and randomly sampled four-phonon processes, after a fit of force constants to given forces (4 atoms, 3,969 three-phonon q-points): 3.0 min on 16 vCPUs (AMD EPYC).", "Together these used 3.1 vCPU-hours."]}}